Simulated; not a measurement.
{"formula": "Mg2CrSbO6", "space_group": "P2_1/m", "property": "Mössbauer parameters", "of": {"nucleus": "121Sb"}, "method": {"name": "r²SCAN", "program": "dft", "known_error": "In our tests its isomer shifts missed 16 measured ones by 0.5 mm/s on average, and its quadrupole couplings missed 83 measured ones of various elements, three of them Sb's, by 10% in the median."}, "notes": ["Those differ slightly, which adds to the error of any difference between the runs, and can by itself fail a check.", "The parameters are for atoms at rest. Velocities are for the γ ray of 37.13 keV. They are calculated without the U, on the structure and in the magnetic order that r²SCAN+U gave. The coupling is eQVzz, for the ground level's tabulated quadrupole moment Q of −543 mb (Stone, IAEA, INDC(NDS)-0833, 2021).", "The hyperfine field rests on the calculated magnetic order, leaves out its orbital and dipolar parts, and isn't given as a value. At Sb in Pd₂MnSb it was 15% too large (Phys. Rev. C 13, OSTI 7362589).", "The isomer shift is against InSb, from the density at the nucleus by a straight line that is fitted to the measured shifts of 16 sites. In our tests that line put InSb itself at +0.47 mm/s, and not at zero. How well it ranks similar crystals hasn't been tested.", "Spin–orbit coupling is left out, which can move the gradients at and beside Sb. In our tests it moved some heavy elements' by next to nothing, and Bi's in Bi₂Se₃ by over half.", "The gradients are those of the magnetic state, whose order, uneven filling of the orbitals or slight distortion can give a site a gradient or an asymmetry that the structure's symmetry forbids.", "The remaining notes are on the crystal's structure and ground state.", "In our tests on oxides, the gap in r²SCAN with a U missed measured ones by 0.5 eV on average, and was about as often too wide as too narrow.", "r²SCAN+U can choose the wrong magnetic order, or give one to a crystal that really has none."], "caution": "The crystal's structure or ground state is in some doubt; see the notes after the results.", "values": {"sites": {"Sb": {"isomer_shift_mm_per_s": 8.12, "quadrupole_coupling_mm_per_s": -6.89, "Vzz_1e21_V_per_m2": 15.7, "asymmetry": 0.27, "Vzz_axis": "towards a neighbouring O", "contact_hyperfine_field_T": null}}}, "structure": {"cell": {"a": 5.098, "b": 7.53, "c": 5.301, "beta": 90.35}, "sites": [["Mg", "2e", 0.0186, 0.25, 0.5722], ["Mg", "2e", 0.5006, 0.25, 0.0398], ["Cr", "2a", 0, 0, 0], ["Sb", "2d", 0.5, 0, 0.5], ["O", "2e", 0.6373, 0.25, 0.4308], ["O", "2e", 0.8746, 0.25, 0.9313], ["O", "4f", 0.1829, 0.0696, 0.3184], ["O", "4f", 0.3226, 0.0695, 0.8105]], "relaxed_in": "r²SCAN+U (U = 1 eV on Cr)", "starting_structure": "a calculated one from the Alexandria database"}, "ground_state": {"method": "r²SCAN+U", "program": "dft", "energy_above_hull_meV_per_atom": 92, "magnetic_order": "ferromagnetic", "kind_of_order_is_decided_in_this_method": false}, "notes_on_the_results": {"notes": ["At Sb the calculation gives a contact hyperfine field of +21.9 T, counted as positive along the crystal's net spin moment.", "By Löwdin's projections, Sb's valence shell holds 0.99 s and 1.85 p electrons, of which the p orbital along the axis of Vzz holds 0.61 electrons, and the two across it 0.62 each on average. These counts move charge from anions to cations, so they compare only between sites with like neighbours, and to about 0.03 electron. In our tests an imbalance of under 0.2 electron followed the gradient poorly. In a few test crystals an s electron was worth about −19 mm/s of shift, and a p electron +1.", "The remaining notes are on the crystal's structure and ground state.", "The magnetic order is undecided, since the lowest states are too close to rank with confidence."]}, "run_times": {"this_property": ["r²SCAN single point (20 atoms, 48 k-points, spin-polarised): 24 s on 4 vCPUs (AMD EPYC).", "r²SCAN single point (20 atoms, 200 k-points, spin-polarised): 20 s on 16 vCPUs (AMD EPYC).", "r²SCAN single point with electric field gradients (20 atoms, 200 k-points, spin-polarised): 28 s on 16 vCPUs (AMD EPYC).", "r²SCAN single point (20 atoms, 200 k-points, spin-polarised): 30 s on 16 vCPUs (AMD EPYC).", "Together these used 22 vCPU-minutes."]}}